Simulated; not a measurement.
{"formula": "Ba6PtS5", "space_group": "C2/m", "property": "dielectric response", "method": {"name": "r²SCAN perturbation theory for the field, and r²SCAN+rVV10 finite displacements for the vibrations, at 0 K", "program": "dft", "known_error": "In our tests against measurements, in r²SCAN, electronic permittivities over 5, in transition metals' compounds, were typically 16% too high (12 crystals), and static ones under 20 in those compounds were 13% off (10, mostly measured at room temperature)."}, "notes": ["The indices and the reflectance, at normal incidence, hold well below the gap and above the vibrations, and the polarisability is by Clausius and Mossotti's relation. A single permittivity is a mean over directions, and the single index and the reflectance follow from the mean electronic permittivity. The principal indices are listed lowest first, and the birefringence is their spread.", "Tensors have x along a and y in the plane of a and b, and a Born tensor is that of the atom at its site's listed position, with a row for each direction of the field. An element's sites are numbered in the structure's order.", "The listed frequencies are harmonic, at Γ and transverse, with each degenerate set given once. Stability away from Γ wasn't calculated.", "The values leave out spin–orbit coupling.", "The remaining notes are on the crystal's structure and ground state.", "The gap in r²SCAN+rVV10 is typically 20 to 30% too narrow, by our tests.", "With spin–orbit coupling a gap in r²SCAN+rVV10 is usually too narrow, so it needn't be nearer the real one than the gap without."], "values": {"static_permittivity": 13.1, "electronic_permittivity": 5.0, "ionic_permittivity": 8.14, "refractive_index": 2.24, "principal_refractive_indices": [2.236, 2.237, 2.237], "birefringence": 0.001, "reflectance_below_the_gap": 0.146, "electronic_polarisability_Å3_per_formula_unit": 53.2, "static_permittivity_tensor": [[13.2, 0, 0], [0, 13.1, 0], [0, 0, 13.2]], "electronic_permittivity_tensor": [[5.0, 0, 0], [0, 5.0, 0], [0, 0, 5.0]], "born_charges_e": [{"site": "Ba1", "mean": 2.55, "tensor": [[2.67, 0, -0.16], [0, 2.44, 0], [-0.17, 0, 2.55]]}, {"site": "Ba2", "mean": 2.54, "tensor": [[2.49, 0.11, 0.08], [0.09, 2.6, 0.14], [0.08, 0.15, 2.54]]}, {"site": "Pt", "mean": -1.93, "tensor": [[-1.93, 0, 0], [0, -1.93, 0], [0.01, 0, -1.94]]}, {"site": "S1", "mean": -2.7, "tensor": [[-2.86, 0, 0.05], [0, -2.42, 0], [0.04, 0, -2.82]]}, {"site": "S2", "mean": -2.62, "tensor": [[-2.71, 0, 0], [0, -2.71, 0], [0, 0, -2.44]]}, {"site": "S3", "mean": -2.7, "tensor": [[-2.53, 0, -0.03], [0, -2.75, 0], [-0.02, 0, -2.82]]}], "infrared_active_frequencies_cm-1": [62, 64, 65, 77, 80, 82, 85, 106, 109, 158, 159, 159, 172, 173, 173, 190, 191, 218], "permittivity_that_each_adds": [0.16, 0.25, 0.25, 0.21, 0.19, 0.13, 0.25, 0.05, 0.01, 2.15, 2.1, 2.14, 0.03, 0.06, 0.02, 0.06, 0.05, 0.04], "other_optical_frequencies_cm-1": [75, 75, 78, 80, 86, 89, 107, 108, 133, 169, 172, 174, 178, 202, 203], "highest_polar_longitudinal_frequency_cm-1": 249}, "structure": {"cell": {"a": 7.816, "b": 13.538, "c": 7.816, "beta": 109.48}, "sites": [["Ba", "4i", 0.2498, 0, 0.7499], ["Ba", "8j", 0.2502, 0.3334, 0.7505], ["Pt", "2a", 0, 0, 0], ["S", "2d", 0, 0.5, 0.5], ["S", "4g", 0, 0.3336, 0], ["S", "4h", 0, 0.1673, 0.5]], "relaxed_in": "r²SCAN+rVV10", "starting_structure": "a calculated one from the Alexandria database"}, "ground_state": {"method": "r²SCAN+rVV10", "program": "dft", "energy_above_hull_meV_per_atom": 32, "magnetic_order": "none"}, "notes_on_the_results": {"notes": ["Of the 8.14 that the ions add to the mean permittivity, 2.15 comes from the vibration at 158 cm⁻¹ (kinetic energy 84% S and 16% Ba), 2.14 from that at 159 cm⁻¹ (84% S and 15% Ba) and 2.10 from that at 159 cm⁻¹ (85% S and 15% Ba). The lowest vibration that adds 0.1 or more is at 62 cm⁻¹ (67% Pt and 29% Ba), and adds 0.16. The polar vibrations' mean frequency, weighted by what each adds and taken over inverse squares, is 122 cm⁻¹.", "The lowest optical vibration's kinetic energy is 67% Pt and 29% Ba, and the highest one's 99% S.", "The structure's symmetry forbids piezoelectricity."]}, "run_times": {"this_property": ["r²SCAN+rVV10 finite-difference Γ-point phonons with their ground state (12 atoms, 36 k-points): 96 s on 16 vCPUs (Intel Xeon).", "r²SCAN DFPT permittivity and Born charges with their ground state (12 atoms, 36 k-points, further k-points of its own for the field's response): 42 s on 16 vCPUs (AMD EPYC).", "Together these used 37 vCPU-minutes."]}}